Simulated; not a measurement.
{"formula": "ScZr2Pt", "space_group": "Immm", "property": "Bader charges", "method": {"name": "r²SCAN, with Bader's analysis of the density", "program": "our DFT code", "known_error": "In our tests on over 100 crystals, our DFT code's and VASP's mean charges of an element differed by 0.01 e in the median, and by about 0.3 e at most, in perchlorates, where our DFT code's match a calculation with all the electrons."}, "notes": ["A Bader charge is not an oxidation state: in a salt it's usually smaller, and in an alloy it also counts how the atoms share the space.", "Our own script averages the atoms' charges, and gives any maximum of the density on a bond between two like atoms of a non-metal or metalloid to those atoms.", "Electrons between the atoms, as in an electride, count as an atom's unless the density has a maximum there.", "The values leave out spin–orbit coupling."], "caution": "The crystal's structure or ground state is in some doubt; see the notes after the results.", "structure": {"cell": {"a": 3.508, "b": 4.69, "c": 9.873}, "sites": [["Sc", "2a", 0, 0, 0], ["Zr", "4j", 0.5, 0, 0.2713], ["Pt", "2c", 0.5, 0.5, 0]], "relaxed_in": "r²SCAN", "starting_structure": "a calculated one from the Alexandria database"}, "values": {"mean_charges_e": {"Sc": 1.45, "Zr": 0.49, "Pt": -2.43}, "mean_basin_volumes_Å3": {"Sc": 11.9, "Zr": 19.5, "Pt": 30.3}}, "ground_state": {"method": "r²SCAN", "program": "our DFT code", "energy_above_hull_meV_per_atom": 127, "magnetic_order": "antiferromagnetic", "kind_of_order_is_decided_in_this_method": false}, "notes_on_the_results": {"notes": ["The remaining notes are on the crystal's structure and ground state.", "The magnetic order is undecided, since the lowest states are too close to rank with confidence. DFT often gives a metal weak moments that the real one lacks, so this one's may not be real."]}, "run_times": {"this_property": ["Our DFT code, r²SCAN single point with Bader charges (8 atoms, 1,440 k-points, spin-polarised): 69 s on 16 vCPUs (AMD EPYC)."]}}